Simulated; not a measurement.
{"material": "amorphous Ge₂₄Ga₁₉Te₅₇", "family": "selector and phase-change alloys", "design": {"base": "Te", "second": "Ge", "second_percent": 24, "third": "Ga", "third_percent": 19, "fourth": null, "fourth_percent": 0}, "nominal_atomic_percent": {"Ga": 19.0, "Ge": 24.0, "Te": 57.0}, "method": "One cell of this glass, which learned potentials quenched from the melt and DFT then relaxed. One cell's values scatter about the glass's. The melts were cooled under a load, which was chosen to bring six trial glasses near their measured densities. So fast a quench leaves more disorder than a real glass has, and the composition may really crystallise or unmix. VASP then calculated the cells in r²SCAN+rVV10 at one k-point, without spin. A cell counts as relaxed if no force is over 0.15 eV/Å. A learned potential proposes how the ions follow a strain or a field, and directions in which it slides are pinned. That can leave one cell's modulus a fifth too high. The moduli are Voigt's averages, an upper bound. Neighbours are counted within 0.4 Å of the sum of their covalent radii but not across four-membered rings, and their means are over the atoms. The mean bond length averages each kind of bond's median. The formation energy is from the elements' crystals and molecules, whose runs had their own cutoff and k-meshes, with no correction. The electrons' responses are plain r²SCAN's. The spectrum is of independent electrons on a finer mesh, with the empty bands raised by HSE06's shift. Tauc's line is fitted where α is 100,000 to 400,000 per cm. The index is at 1550 nm, from that spectrum alone. The index leaves out the defects' absorption, below the Tauc gap or under 0.25 eV in r²SCAN. A nearly gapless cell's index can be a fifth from the others'.", "check_against_measurements": {"summary": "Against measurements on chalcogenide films and glasses, this method's mean error, and its root-mean-square error in a change, were: density 3% low and 4% (32 cases, and 1 with no value); Young's modulus 14% low and 20% (32 cases); index 7% high and 11% (18 cases); dielectric constant κ 4% high and 24% (8 cases, and 2 with no value); Tauc gap 22% low and 29% (27 cases). Over amorphous materials of all sorts, they were 1% high and 2% for 50 bond lengths, and 1% high and 13% for 53 coordination numbers. Between like materials the Tauc gap did no better than predicting no change. There were too few cases to judge dielectric constant κ. No formation energy or thermal conductivity was compared.", "properties": {"density": {"bar": "met", "least_change_taken_as_resolved": "10%"}, "Young's modulus": {"bar": "missed, with an error in a change of 20%, against a bar of 13% and 44% for predicting no change", "least_change_taken_as_resolved": "22%"}, "refractive index": {"bar": "missed, with an error in a change of 11%, against a bar of 3.5% and 22% for predicting no change", "least_change_taken_as_resolved": "13%"}, "mean bond length": {"bar": "missed, with an error in a change of 2.7% among films, against a bar of 2% and 22% for predicting no change", "least_change_taken_as_resolved": "4%"}, "mean coordination number": {"bar": "missed, with an error in a change of 13% (15% among films), against a bar of 10% and 69% for predicting no change", "least_change_taken_as_resolved": "17%"}}, "failed": {"Tauc gap, between like materials": "an error in a change of 29%, against a bar of 9% and 24% for predicting no change"}}, "atoms_in_the_cell": {"Ga": 18, "Ge": 23, "Te": 55}, "density_g_per_cm3": 5.405, "youngs_modulus_gpa": 27.526, "mean_coordination": 3.0, "mean_bond_length_angstrom": 2.688, "formation_energy_ev_per_atom": -0.113, "static_dielectric_constant": 22.697, "refractive_index": 3.91, "tauc_gap_ev": 0.77, "bulk_modulus_gpa": 19.032, "shear_modulus_gpa": 10.932, "electronic_dielectric_constant": 12.499, "hse06_gap_between_levels_at_gamma_ev": 0.746, "failures": [], "structure_from_the_learned_potential": {"cubic_cell_side_angstrom": 14.518, "positions_angstrom": {"Ga": [[12.677, 1.176, 10.875], [10.709, 3.242, 5.253], [1.224, 2.355, 10.387], [3.179, 9.402, 8.35], [7.579, 3.037, 3.549], [9.809, 9.601, 0.297], [0.959, 12.948, 11.429], [9.64, 13.559, 12.594], [7.458, 6.627, 1.182], [1.1, 9.205, 1.909], [4.073, 11.909, 1.793], [5.928, 11.88, 7.447], [8.677, 6.892, 5.236], [12.954, 12.472, 0.077], [3.744, 10.573, 11.213], [0.806, 5.59, 1.364], [8.509, 0.188, 5.94], [0.714, 13.794, 2.224]], "Ge": [[11.375, 5.396, 7.897], [9.745, 3.49, 9.479], [11.551, 7.858, 7.395], [1.533, 5.819, 6.659], [13.613, 10.158, 5.144], [0.789, 3.065, 3.847], [5.205, 3.281, 10.42], [6.839, 10.757, 13.238], [12.27, 6.251, 3.36], [8.301, 3.295, 12.7], [2.592, 5.104, 8.962], [6.261, 14.376, 13.666], [13.158, 6.957, 13.943], [11.766, 14.144, 4.446], [9.484, 11.264, 5.958], [6.097, 3.521, 14.04], [2.168, 11.566, 7.616], [13.166, 4.699, 9.884], [4.247, 4.469, 2.558], [3.778, 0.49, 5.266], [5.563, 6.15, 6.954], [9.729, 6.755, 12.3], [13.444, 10.029, 9.753]], "Te": [[1.189, 7.675, 14.178], [12.015, 8.494, 1.157], [14.03, 11.334, 2.295], [10.039, 2.774, 2.824], [12.094, 12.131, 6.293], [7.245, 12.79, 11.561], [10.891, 8.251, 4.782], [7.393, 1.904, 10.182], [6.651, 1.978, 5.781], [5.714, 2.18, 1.852], [14.086, 8.508, 7.439], [4.999, 5.944, 9.8], [9.508, 5.38, 0.046], [13.157, 4.56, 0.342], [3.532, 13.1, 11.464], [1.835, 8.876, 10.507], [11.504, 3.407, 11.685], [0.967, 0.418, 4.592], [5.181, 13.131, 3.892], [2.11, 3.335, 1.339], [6.977, 5.674, 3.633], [12.251, 7.318, 11.55], [3.904, 13.602, 7.688], [3.634, 9.412, 2.333], [8.609, 5.852, 10.163], [7.886, 9.047, 1.946], [13.148, 0.362, 1.032], [13.78, 2.157, 8.636], [8.816, 1.035, 14.151], [12.883, 4.633, 5.744], [9.185, 13.233, 3.898], [14.156, 11.135, 12.751], [10.889, 1.088, 6.701], [1.182, 4.892, 11.238], [1.522, 11.338, 5.157], [5.917, 10.659, 5.166], [10.602, 9.716, 8.871], [9.018, 4.711, 6.706], [11.163, 13.651, 10.512], [3.429, 7.728, 6.306], [0.06, 12.524, 8.924], [5.578, 10.018, 9.308], [0.371, 0.877, 12.372], [10.332, 12.199, 0.331], [2.945, 3.881, 5.267], [9.001, 9.332, 12.342], [6.657, 12.24, 0.882], [3.328, 2.48, 8.735], [5.202, 5.933, 0.023], [2.672, 13.655, 0.559], [4.794, 9.244, 13.125], [7.266, 8.264, 6.912], [4.048, 2.67, 12.66], [8.284, 12.95, 7.899], [0.395, 7.11, 3.564]]}}, "structure_relaxed_by_dft": {"cubic_cell_side_angstrom": 14.51, "positions_angstrom": {"Ga": [[12.671, 1.247, 10.987], [10.73, 3.245, 5.213], [1.203, 2.447, 10.465], [3.272, 9.475, 8.263], [7.528, 2.989, 3.564], [9.759, 9.59, 0.381], [0.991, 13.036, 11.422], [9.594, 13.548, 12.607], [7.408, 6.593, 1.276], [1.026, 9.231, 1.888], [4.032, 11.839, 1.763], [6.045, 11.887, 7.404], [8.653, 6.809, 5.268], [12.929, 12.444, 0.065], [3.723, 10.654, 11.167], [0.814, 5.618, 1.304], [8.57, 0.091, 5.813], [0.681, 13.828, 2.22]], "Ge": [[11.317, 5.355, 7.947], [9.859, 3.458, 9.499], [11.489, 7.816, 7.398], [1.499, 5.83, 6.63], [13.64, 10.104, 5.178], [0.703, 3.065, 3.813], [5.185, 3.257, 10.428], [6.821, 10.701, 13.121], [12.294, 6.125, 3.393], [8.295, 3.254, 12.678], [2.557, 5.136, 8.96], [6.169, 14.328, 13.624], [13.081, 7.054, 13.941], [11.728, 14.063, 4.259], [9.659, 11.046, 6.292], [6.124, 3.511, 14.075], [2.314, 11.677, 7.551], [13.129, 4.802, 9.943], [4.213, 4.381, 2.532], [3.868, 0.515, 5.044], [5.545, 6.018, 7.013], [9.583, 6.666, 12.408], [13.589, 10.189, 9.688]], "Te": [[1.135, 7.738, 14.126], [11.97, 8.532, 1.238], [13.978, 11.383, 2.328], [10.009, 2.903, 2.759], [12.173, 12.146, 6.244], [7.212, 12.783, 11.513], [10.881, 8.138, 4.768], [7.355, 1.883, 10.214], [6.684, 1.9, 5.817], [5.707, 2.07, 1.844], [14.056, 8.445, 7.488], [5.016, 5.918, 9.843], [9.486, 5.286, 0.25], [13.124, 4.622, 0.296], [3.582, 13.191, 11.387], [1.756, 9.021, 10.367], [11.497, 3.49, 11.77], [0.923, 0.417, 4.602], [5.207, 12.982, 3.855], [2.073, 3.305, 1.296], [6.877, 5.616, 3.712], [12.048, 7.382, 11.591], [4.08, 13.7, 7.512], [3.572, 9.349, 2.304], [8.64, 5.841, 10.114], [7.816, 9.035, 2.007], [13.103, 0.378, 0.977], [13.723, 2.242, 8.733], [8.757, 1.012, 14.161], [12.905, 4.626, 5.78], [9.145, 13.297, 3.684], [14.276, 11.16, 12.783], [10.962, 1.042, 6.548], [1.185, 4.986, 11.284], [1.591, 11.259, 5.139], [5.931, 10.513, 5.216], [10.451, 9.778, 8.723], [8.989, 4.62, 6.715], [11.228, 13.662, 10.608], [3.482, 7.687, 6.307], [0.198, 12.663, 8.874], [5.626, 10.086, 9.328], [0.4, 0.936, 12.45], [10.305, 12.188, 0.341], [2.88, 3.889, 5.245], [9.07, 9.343, 12.374], [6.617, 12.143, 0.802], [3.277, 2.474, 8.779], [5.174, 5.908, 0.059], [2.681, 13.687, 0.585], [4.799, 9.159, 12.975], [7.242, 8.166, 6.964], [4.044, 2.718, 12.676], [8.389, 12.96, 7.904], [0.412, 7.102, 3.53]]}}, "run_times": ["melt and quench on a learned NEP in LAMMPS, and an anneal on PET-MAD-S 1.6, 6 runs (96 to 104 atoms): 678 to 1,009 s each on 4 vCPUs (AMD EPYC, Intel Xeon).", "r²SCAN+rVV10 relaxation in VASP, 6 runs (96 to 104 atoms): 379 to 1,520 s each on 16 vCPUs (AMD EPYC, Intel Xeon).", "r²SCAN response to a field in VASP, 3 runs (96 to 104 atoms): 2,020 to 2,859 s each on 16 vCPUs (AMD EPYC, Intel Xeon).", "r²SCAN+rVV10 force constants in VASP, 3 runs (96 to 104 atoms): 439 to 705 s each on 16 vCPUs (Intel Xeon).", "r²SCAN+rVV10 elastic constants in VASP, 6 runs (96 to 104 atoms): 758 to 1,542 s each on 16 vCPUs (AMD EPYC, Intel Xeon).", "HSE06 levels in VASP, 4 runs (96 to 104 atoms): 132 to 286 s each on 16 vCPUs (AMD EPYC, Intel Xeon).", "r²SCAN optical spectrum in VASP, 4 runs (96 to 104 atoms): 340 to 759 s each on 16 vCPUs (AMD EPYC, Intel Xeon).", "r²SCAN response to a field in VASP, with no result: 141 s on 16 vCPUs (AMD EPYC)."]}